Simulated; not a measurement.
{"formula": "Ni7Pd3", "space_group": "C2/m", "property": "electric field gradients and quadrupole couplings", "method": {"name": "r²SCAN", "program": "our DFT code", "known_error": "In our tests on 74 crystals, none a known magnet or with a U, 83 quadrupole couplings lay typically 10% from the measured ones, but small ones can be far off, and in four salts with nearly degenerate d orbitals Fe's Mössbauer splittings were mostly 1.6 to 3 times too large."}, "notes": ["The gradients are for atoms at rest. Vzz is the tensor's principal value of largest size. A coupling is the size of eQVzz/h, for the isotope's tabulated quadrupole moment Q (Stone, IAEA, INDC(NDS)-0833, 2021). A site's number counts its element's sites in the structure's order.", "The gradient at Ni1, Ni2, Ni3 and Ni4 is less sure than the known error says. In our repeats of gradients over 0.3 × 10²¹ V/m² that passed our other checks, our DFT code's and VASP's sizes differed by over a quarter at 17 of 48 sites of Ni and 12 of 44 of Ir, against 4% of all others.", "The gradients are those of the magnetic state, whose order, uneven filling of the orbitals or slight distortion can give a site a gradient or an asymmetry that the structure's symmetry forbids. Where it makes a site's atoms differ, the largest is given. An NQR line leaves out the hyperfine field of that order, which would split it.", "The remaining notes are on the crystal's structure and ground state.", "r²SCAN can give a metal moments that are too large, or that the real one lacks, and can choose the wrong order."], "caution": "Some of these results are doubtful; see the notes after them.", "values": {"sites": {"Ni1": {"Vzz_1e21_V_per_m2": -1.29, "asymmetry": 0.86, "Vzz_axis": "along b", "isotope": "61Ni", "quadrupole_coupling_size_MHz": 5.05, "highest_NQR_line_MHz": 2.82}, "Ni2": {"Vzz_1e21_V_per_m2": -0.38, "asymmetry": 0.75, "Vzz_axis": "along b", "isotope": "61Ni", "quadrupole_coupling_size_MHz": 1.48, "highest_NQR_line_MHz": 0.804}, "Ni3": {"Vzz_1e21_V_per_m2": -1.14, "asymmetry": 0.4, "Vzz_axis": "at 61° to its shortest bond (to Ni)", "isotope": "61Ni", "quadrupole_coupling_size_MHz": 4.47, "highest_NQR_line_MHz": 2.29}, "Ni4": {"Vzz_1e21_V_per_m2": -1.18, "asymmetry": 0.2, "Vzz_axis": "at 71° to its shortest bond (to Ni)", "isotope": "61Ni", "quadrupole_coupling_size_MHz": 4.6, "highest_NQR_line_MHz": 2.32}, "Pd1": {"Vzz_1e21_V_per_m2": 0.55, "asymmetry": 0.35, "isotope": "105Pd", "quadrupole_coupling_size_MHz": 8.74, "highest_NQR_line_MHz": 2.56}, "Pd2": {"Vzz_1e21_V_per_m2": 0.93, "asymmetry": 0.58, "isotope": "105Pd", "quadrupole_coupling_size_MHz": 14.9, "highest_NQR_line_MHz": 4.22}}}, "structure": {"cell": {"a": 13.107, "b": 3.643, "c": 5.135, "beta": 101.85}, "sites": [["Ni", "2a", 0, 0, 0], ["Ni", "4i", 0.1998, 0, 0.5975], ["Ni", "4i", 0.3995, 0, 0.6951], ["Ni", "4i", 0.403, 0, 0.1975], ["Pd", "2c", 0, 0, 0.5], ["Pd", "4i", 0.1962, 0, 0.1059]], "relaxed_in": "r²SCAN", "starting_structure": "a calculated one from the Alexandria database"}, "ground_state": {"method": "r²SCAN", "program": "our DFT code", "energy_above_hull_meV_per_atom": 47, "magnetic_order": "ferromagnetic"}, "notes_on_the_results": {"notes": ["By Löwdin's projections, Ni1's d orbitals hold 8.75 electrons, and dxy + dx²−y² − (dxz + dyz)/2 − dz² is −0.09, with z along the axis of Vzz; Ni3's d orbitals hold 8.76 electrons, and dxy + dx²−y² − (dxz + dyz)/2 − dz² is −0.08, with z along the axis of Vzz; Ni4's d orbitals hold 8.78 electrons, and dxy + dx²−y² − (dxz + dyz)/2 − dz² is −0.07, with z along the axis of Vzz. These counts move charge from anions to cations, so they compare only between sites with like neighbours, and to about 0.03 electron. A positive imbalance makes Vzz more positive, but uneven p orbitals, which aren't counted, often outweigh it.", "The gradient at Pd1 and Pd2 is what is left of large parts that cancel. In our repeats of gradients over 0.3 × 10²¹ V/m² that passed our other checks, our DFT code's and VASP's sizes differed by over a quarter at 3 of 36 sites of Pd and 12 of 55 of Pt.", "At Pd1 and Pd2, a coarser mesh of k-points may change the gradient by up to a quarter, or by 0.04 × 10²¹ V/m² where it is small.", "Where the asymmetry is near 1, Vzz's sign and axis say little."]}, "run_times": {"this_property": ["Our DFT code, r²SCAN single point with electric field gradients, 2 runs (10 atoms, spin-polarised): 3.6 min (1,600 k-points) and 8.6 min (3,600 k-points) on 16 vCPUs (AMD EPYC).", "Our DFT code, r²SCAN single point (10 atoms, 768 k-points, spin-polarised): 2.1 min on 16 vCPUs (AMD EPYC).", "Together these used 3.8 vCPU-hours."]}}